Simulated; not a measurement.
{"formula": "Sc4AuPSe2", "space_group": "P2/m", "property": "plasma frequency and Fermi velocity", "method": {"name": "r²SCAN", "program": "The DFT code and BoltzTraP2 26.3.1", "known_error": "In our tests on 28 metals, its plasma frequencies missed the measured ones by 13% in the median and were mostly too high, most of all in the magnets Fe and FeSn, at 1.7 and 2.6 times the measured."}, "notes": ["BoltzTraP2 interpolated the bands from 882 irreducible k-points. The sums over the Fermi surface are at 300 K, without spin–orbit coupling. The plasma frequency is Drude's, unscreened. All electrons are taken to have one mean free path λ, which isn't calculated. Correlations that make electrons heavier are left out."], "values": {"plasma_frequency_eV": 2.77, "rms_fermi_velocity_1e5_m_per_s": 3.35, "resistivity_times_mean_free_path_1e-16_ohm_m2": 22.7, "lowest_plasma_frequency_eV": 2.59, "highest_plasma_frequency_eV": 2.97, "resistivity_times_mean_free_path_along_best_axis_1e-16_ohm_m2": 20.5, "resistivity_times_mean_free_path_along_worst_axis_1e-16_ohm_m2": 25.3}, "structure": {"cell": {"a": 6.706, "b": 3.794, "c": 6.748, "beta": 108.43}, "sites": [["Sc", "2m", 0.2342, 0, 0.7347], ["Sc", "2n", 0.2442, 0.5, 0.259], ["Au", "1a", 0, 0, 0], ["P", "1f", 0, 0.5, 0.5], ["Se", "1e", 0.5, 0.5, 0], ["Se", "1g", 0.5, 0, 0.5]], "relaxed_in": "r²SCAN", "starting_structure": "a calculated one from the Alexandria database"}, "ground_state": {"method": "r²SCAN", "program": "dft", "energy_above_hull_meV_per_atom": 95, "magnetic_order": "none"}, "notes_on_the_results": {"notes": ["The plasma frequency is 2.97 eV at 2° from a, 2.74 at 2° from the normal to the ab plane and 2.59 along b, with a root mean square of 2.77. On their own k-mesh, these sums have 0.53 states per eV and atom at the Fermi level.", "The resistivity times λ is 20.5 × 10⁻¹⁶ Ω m² at 12° from a, 22.8 at 12° from the normal to the ab plane and 25.3 along b, with a harmonic mean of 22.7."]}, "run_times": {"this_property": ["r²SCAN single point with band energies, 5 runs (8 atoms, 294 k-points): from 9 s (bands at 126 k-points) to 23 s (bands at 320 k-points) on 16 vCPUs, summing to 77 s.", "BoltzTraP2, band interpolation and Boltzmann transport, 3 runs (8 atoms, 4 bands): from 3 s (126 irreducible k-points) to 5 s (882 irreducible k-points) on 4 vCPUs (Intel Xeon), summing to 11 s.", "Together these used 21 vCPU-minutes."]}}